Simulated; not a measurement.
{"formula": "VWO4", "space_group": "Pbcn", "property": "band gap", "method": {"name": "HSE06, without phonons or spin–orbit coupling", "program": "dft", "known_error": "In our tests HSE06 and r²SCAN disagreed on which magnets are half-metals, as on Co₂MnSi and Co₂FeSi, and we have no test of one spin's gap against measurement."}, "notes": ["HSE06 exaggerates a metal's splitting of the spins, and can make a half-metal of one that really has no such gap, or no moments.", "The calculation keeps the crystal's symmetry, so it could miss a gap that needs orbitals or charges to order, or atoms to pair.", "Spin–orbit coupling, which is left out, can open a gap in a partly filled 4d or 5d shell.", "An atomic sphere holds only a third to three quarters of a 4d or 5d ion's spin.", "The remaining notes are on the crystal's structure and ground state.", "The magnetic orders were compared without spin–orbit coupling, which is strong on W, and can change which is lowest.", "r²SCAN+U can choose the wrong magnetic order, or give one to a crystal that really has none."], "caution": "The crystal's structure or ground state is in some doubt; see the notes after the results.", "structure": {"cell": {"a": 4.505, "b": 11.538, "c": 4.902}, "sites": [["V", "4c", 0, 0.0633, 0.25], ["W", "4c", 0, 0.322, 0.25], ["O", "8d", 0.232, 0.1918, 0.0752], ["O", "8d", 0.247, 0.0658, 0.5804]], "relaxed_in": "r²SCAN+U (U = 1 eV on V and 3 eV on W)", "starting_structure": "a calculated one from the Materials Project"}, "values": {"band_gap_eV": 0.0, "gap_of_one_spin_eV": 4.38, "sizes_of_the_largest_moments_within_atomic_spheres_μB": {"V": 1.56, "W": 0.46}}, "ground_state": {"method": "r²SCAN+U", "program": "dft", "energy_above_hull_meV_per_atom": 51, "band_gap_eV": 0.0, "band_gap_with_spin_orbit_eV": 0.0, "magnetic_order": "ferromagnetic"}, "notes_on_the_results": {"notes": ["The valence and conduction bands overlap, by at least 0.06 eV.", "It is a half-metal in HSE06: the minority spin has a gap of 4.38 eV, with the Fermi level about 3.7 eV above the gap's lower edge.", "In r²SCAN+U it is a half-metal too.", "The remaining notes are on the crystal's structure and ground state.", "The crystal lies 51 meV per atom above another structure of this formula, one built by analogy with a form of CrWO₄, in space group Cmmm.", "The crystal comes out as a metal with its U, which suits insulators: a U favours moments, and an order of charges or orbitals that would open a gap can be missed."]}, "run_times": {"this_property": ["HSE06 single point with band energies, 2 runs (24 atoms, 64 k-points, bands at 5 k-points, spin-polarised): 6.0 to 6.4 min each on 16 vCPUs (AMD EPYC).", "PBEsol+U single point, 2 runs (24 atoms, 12 k-points, spin-polarised): 10 to 11 s each on 4 vCPUs (Intel Xeon).", "PBEsol+U search for the lowest filling of the orbitals (24 atoms, 12 k-points, spin-polarised, light settings): 5.0 min on 4 vCPUs (Intel Xeon Platinum 8259CL).", "Together these used 3.6 vCPU-hours."]}}